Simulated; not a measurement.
{"material": "amorphous B₃₈Al₃₂Si₃₀ oxide", "family": "silicate glasses and oxynitrides", "design": {"base": "Al", "second": "Si", "second_percent": 30, "third": "B", "third_percent": 38, "fourth": null, "fourth_percent": 0, "nitrogen": 0}, "nominal_atomic_percent": {"Al": 12.08, "B": 14.34, "O": 62.26, "Si": 11.32}, "method": "One cell of this glass, which learned potentials quenched from the melt and DFT then relaxed. One cell's values scatter about the glass's. Springs kept the hot anions from pairing. So fast a quench leaves more disorder than a real glass has, and the composition may really crystallise or unmix. VASP then calculated the cells in r²SCAN+rVV10 at one k-point, without spin. A cell counts as relaxed if no force is over 0.15 eV/Å. A learned potential proposes how the ions follow a strain or a field, and directions in which it slides are pinned. That can leave one cell's modulus a fifth too high. The moduli are Voigt's averages, an upper bound. Neighbours are counted within 1.32 times the cation's usual distance to its three nearest anions, and their means are over the cations. The mean bond length averages each kind of bond's median. The formation energy is from the elements' crystals and molecules, whose runs had their own cutoff and k-meshes, with no correction. The electrons' responses are plain r²SCAN's. The spectrum is of independent electrons on a finer mesh, with the empty bands raised by HSE06's shift. Tauc's line is fitted where α is 30,000 to 200,000 per cm, and no gap is given where it ends well below the cells' lowest transitions. The index is at 633 nm, from ε∞ in a finite field, with that spectrum's dispersion.", "check_against_measurements": {"summary": "Against measurements on dense films and bulk glasses of oxides and oxynitrides, this method's mean error, and its root-mean-square error in a change, were: density 1% low and 5% (45 cases); Young's modulus 18% low and 21% (29 cases); index 1% high and 3% (34 cases); dielectric constant κ 3% low and 37% (76 cases); Tauc gap 13% low and 23% (31 cases, and 1 with no value). Over amorphous materials of all sorts, they were 1% high and 2% for 50 bond lengths, and 1% high and 13% for 53 coordination numbers. No formation energy or thermal conductivity was compared.", "properties": {"density": {"bar": "met", "least_change_taken_as_resolved": "12%"}, "Young's modulus": {"bar": "missed, with an error in a change of 21% (23% among films), against a bar of 11% and 64% for predicting no change", "least_change_taken_as_resolved": "26%"}, "refractive index": {"bar": "missed, with an error in a change of 4.1% among films, against a bar of 3.5% and 19% for predicting no change", "least_change_taken_as_resolved": "7%"}, "dielectric constant κ": {"bar": "missed, with an error in a change of 37% (45% among films), against a bar of 15% and 90% for predicting no change", "least_change_taken_as_resolved": "57%"}, "Tauc gap": {"bar": "missed, with an error in a change of 23%, against a bar of 9% and 39% for predicting no change", "least_change_taken_as_resolved": "26%"}, "mean bond length": {"bar": "missed, with an error in a change of 2.7% among films, against a bar of 2% and 22% for predicting no change", "least_change_taken_as_resolved": "4%"}, "mean coordination number": {"bar": "missed, with an error in a change of 13% (15% among films), against a bar of 10% and 69% for predicting no change", "least_change_taken_as_resolved": "17%"}}}, "atoms_in_the_cell": {"Al": 12, "B": 14, "O": 63, "Si": 12}, "density_g_per_cm3": 2.302, "youngs_modulus_gpa": 62.848, "mean_coordination": 3.763, "mean_bond_length_angstrom": 1.618, "formation_energy_ev_per_atom": -2.877, "bulk_modulus_gpa": 37.328, "shear_modulus_gpa": 25.77, "failures": [], "structure_from_the_learned_potential": {"cubic_cell_side_angstrom": 10.972, "positions_angstrom": {"Al": [[6.134, 8.013, 1.586], [6.574, 8.311, 4.247], [1.971, 3.218, 6.448], [4.727, 4.221, 9.556], [0.716, 7.967, 0.853], [4.461, 6.108, 3.47], [5.427, 8.101, 9.894], [6.7, 10.757, 10.775], [2.549, 5.572, 8.025], [4.951, 4.274, 6.526], [3.744, 6.046, 0.369], [1.863, 8.139, 3.924]], "B": [[2.67, 10.744, 8.107], [9.992, 1.817, 1.875], [1.808, 5.964, 2.056], [8.754, 8.647, 2.824], [2.559, 7.636, 9.78], [4.807, 0.503, 1.517], [7.709, 2.734, 2.252], [3.259, 10.717, 3.306], [3.309, 2.093, 4.144], [0.041, 10.816, 0.877], [3.596, 6.463, 5.665], [8.7, 6.486, 1.628], [6.304, 10.792, 5.672], [0.195, 6.946, 9.294]], "O": [[2.682, 3.058, 4.877], [0.947, 1.885, 6.801], [5.326, 7.641, 3.196], [6.093, 0.719, 1.141], [1.472, 10.413, 7.56], [3.171, 5.759, 2.115], [10.479, 4.348, 10.364], [9.475, 5.391, 1.592], [0.588, 8.289, 5.023], [0.586, 9.619, 1.145], [10.728, 7.381, 10.472], [7.7, 6.32, 7.271], [7.995, 4.685, 9.445], [3.334, 5.325, 9.678], [6.369, 6.671, 9.57], [6.226, 0.273, 6.973], [9.817, 3.891, 7.811], [9.783, 5.775, 5.878], [4.58, 2.332, 3.661], [1.571, 7.036, 8.903], [4.649, 5.597, 5.312], [7.398, 8.855, 2.71], [7.317, 6.375, 1.396], [3.668, 8.167, 9.348], [7.162, 2.858, 3.473], [3.371, 3.995, 7.329], [3.056, 6.931, 4.479], [4.302, 2.602, 9.639], [9.087, 2.264, 9.787], [5.231, 4.756, 0.232], [7.62, 7.013, 4.751], [5.983, 9.006, 8.471], [6.194, 9.471, 5.419], [8.651, 1.768, 2.029], [10.647, 3.012, 1.711], [10.586, 10.672, 5.737], [5.347, 0.249, 9.525], [6.441, 0.721, 4.669], [1.108, 5.067, 1.332], [3.773, 0.863, 0.651], [5.758, 4.673, 8.118], [1.12, 4.81, 7.033], [3.834, 10.399, 7.489], [2.722, 0.875, 3.905], [10.03, 0.512, 8.099], [5.901, 3.084, 5.797], [1.217, 7.153, 2.472], [3.233, 6.698, 6.898], [2.658, 9.537, 3.43], [9.264, 8.363, 6.249], [10.754, 0.276, 10.57], [4.878, 7.301, 0.581], [2.3, 7.387, 0.15], [10.388, 6.374, 8.344], [4.469, 10.774, 2.63], [10.712, 0.67, 1.927], [7.4, 3.65, 1.266], [9.465, 9.281, 3.77], [9.304, 7.686, 1.965], [5.592, 4.999, 2.776], [6.331, 9.107, 0.191], [2.71, 0.514, 9.269], [8.213, 10.861, 10.019]], "Si": [[3.993, 1.118, 10.047], [9.516, 0.696, 9.611], [9.324, 3.771, 9.352], [7.042, 5.68, 8.577], [8.572, 6.901, 6.029], [10.253, 9.175, 5.22], [10.623, 4.436, 0.995], [6.014, 2.264, 4.431], [10.508, 5.219, 7.203], [0.281, 0.433, 7.039], [6.367, 4.887, 1.414], [5.374, 10.374, 8.026]]}}, "structure_relaxed_by_dft": {"cubic_cell_side_angstrom": 10.95, "positions_angstrom": {"Al": [[6.112, 8.0, 1.584], [6.558, 8.29, 4.234], [1.976, 3.228, 6.431], [4.706, 4.21, 9.528], [0.698, 7.936, 0.871], [4.451, 6.091, 3.469], [5.41, 8.092, 9.884], [6.685, 10.746, 10.758], [2.538, 5.578, 8.009], [4.954, 4.269, 6.513], [3.728, 6.028, 0.373], [1.85, 8.115, 3.924]], "B": [[2.66, 10.715, 8.08], [9.982, 1.808, 1.887], [1.803, 5.944, 2.057], [8.742, 8.634, 2.812], [2.545, 7.633, 9.774], [4.806, 0.509, 1.526], [7.697, 2.716, 2.222], [3.261, 10.683, 3.312], [3.319, 2.094, 4.137], [0.049, 10.794, 0.893], [3.598, 6.464, 5.668], [8.688, 6.476, 1.609], [6.31, 10.773, 5.66], [0.181, 6.931, 9.285]], "O": [[2.696, 3.068, 4.865], [0.967, 1.887, 6.786], [5.308, 7.626, 3.191], [6.09, 0.742, 1.141], [1.465, 10.385, 7.529], [3.169, 5.738, 2.117], [10.466, 4.311, 10.34], [9.453, 5.377, 1.57], [0.58, 8.265, 5.03], [0.596, 9.591, 1.135], [10.694, 7.344, 10.473], [7.674, 6.31, 7.247], [7.983, 4.682, 9.423], [3.32, 5.323, 9.655], [6.36, 6.67, 9.56], [6.225, 0.281, 6.965], [9.806, 3.869, 7.79], [9.763, 5.765, 5.858], [4.593, 2.329, 3.644], [1.558, 7.032, 8.889], [4.656, 5.597, 5.313], [7.383, 8.834, 2.697], [7.3, 6.368, 1.383], [3.651, 8.183, 9.353], [7.179, 2.858, 3.457], [3.372, 3.999, 7.312], [3.042, 6.909, 4.478], [4.271, 2.595, 9.612], [9.033, 2.251, 9.764], [5.21, 4.745, 0.221], [7.612, 6.989, 4.713], [5.973, 8.981, 8.453], [6.203, 9.449, 5.412], [8.634, 1.748, 1.981], [10.623, 3.015, 1.75], [10.554, 10.663, 5.718], [5.328, 0.244, 9.513], [6.451, 0.724, 4.657], [1.111, 5.055, 1.316], [3.763, 0.866, 0.662], [5.743, 4.673, 8.105], [1.123, 4.811, 7.014], [3.832, 10.387, 7.46], [2.735, 0.868, 3.919], [10.022, 0.519, 8.085], [5.909, 3.087, 5.782], [1.209, 7.129, 2.481], [3.243, 6.709, 6.903], [2.649, 9.506, 3.429], [9.227, 8.353, 6.236], [10.71, 0.286, 10.57], [4.863, 7.282, 0.582], [2.285, 7.356, 0.165], [10.354, 6.353, 8.332], [4.469, 10.738, 2.627], [10.715, 0.666, 1.951], [7.373, 3.634, 1.238], [9.45, 9.271, 3.757], [9.299, 7.674, 1.952], [5.584, 4.988, 2.77], [6.303, 9.103, 0.201], [2.694, 0.491, 9.254], [8.183, 10.817, 9.976]], "Si": [[3.968, 1.113, 10.032], [9.486, 0.688, 9.59], [9.301, 3.752, 9.328], [7.026, 5.679, 8.563], [8.548, 6.886, 6.005], [10.225, 9.163, 5.211], [10.607, 4.415, 0.992], [6.03, 2.268, 4.414], [10.484, 5.206, 7.185], [0.281, 0.441, 7.014], [6.352, 4.88, 1.401], [5.369, 10.352, 8.01]]}}, "run_times": ["melt and quench on the learned potential PET-MAD-S 1.6 (with VASP's single points, to correct its pressure), 6 runs (98 to 101 atoms): 7,372 to 8,475 s each on 4 vCPUs (AMD EPYC).", "r²SCAN+rVV10 relaxation in VASP, 6 runs (98 to 101 atoms): 328 to 678 s each on 16 vCPUs (AMD EPYC).", "r²SCAN response to a field in VASP, 4 runs (98 atoms): 996 to 1,457 s each on 16 vCPUs (AMD EPYC).", "r²SCAN response to a field in VASP (again, by damped steps, as the Born charges had missed their sum rule), 3 runs (98 atoms): 1,335 to 1,752 s each on 16 vCPUs (AMD EPYC).", "r²SCAN+rVV10 force constants in VASP, 4 runs (98 atoms): 463 to 591 s each on 16 vCPUs (AMD EPYC).", "r²SCAN+rVV10 elastic constants in VASP, 6 runs (98 to 101 atoms): 718 to 1,307 s each on 16 vCPUs (AMD EPYC, Intel Xeon).", "HSE06 levels in VASP, 4 runs (98 atoms): 105 to 244 s each on 16 vCPUs (AMD EPYC, Intel Xeon).", "r²SCAN optical spectrum in VASP, 4 runs (98 atoms): 514 to 914 s each on 16 vCPUs (AMD EPYC)."]}